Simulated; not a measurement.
{"formula": "MgRuTaO6", "space_group": "P4_2nm", "property": "orbital make-up of the electronic states", "method": {"name": "r²SCAN, with Löwdin's projections of the states", "program": "our DFT code", "known_error": "In our tests on 61 crystals, our DFT code and VASP agreed within 0.05 eV on a centre and 1 point on a share nine times in ten, but another choice of orbitals often changes a share by 10 to 60% of itself, and typically moves a centre by 0.1 eV, or by 0.3 for an early metal's d and 0.7 for a metal's p."}, "notes": ["Our DFT code projects the states on free atoms' orbitals, made orthogonal by Löwdin's method, and our own script averages over energy, so counts and shares are approximate.", "A shell's centre is the mean energy of the middle 80% of its filled states, over all its element's atoms, and its marks are the means around their 10% and 90% points. Its count includes its share of the bonds, so a formally empty shell has one too.", "What a shell has below the lowest energy that is counted, as in the 2s bands of N, O and F, is left out, so its count can be short.", "Energies are from the valence-band top, and states are counted down to −12 eV. A shell may have gaps between its marks, so its centre is a mean and needn't be a level. Weight in a distant band can pull a mark far out, and the centre too.", "The shares of the highest filled and the lowest empty state are means over any states that are degenerate with them. Those within 0.3 eV can differ, since a flatter band nearby can outweigh that state.", "The rest of the states lies in shells that aren't named, such as most elements' outer s, or in no orbital, as between the atoms. Most metals' empty p shells aren't projected on, so their neighbours' counts and shares take in part of that weight.", "These states are calculated without spin–orbit coupling, which would split Ta 5d.", "The remaining notes are on the crystal's structure and ground state.", "The magnetic orders were compared without spin–orbit coupling, which is strong on Ru, and can change which is lowest.", "r²SCAN can choose the wrong magnetic order, or give one to a crystal that really has none."], "caution": "The crystal's structure or ground state is in some doubt; see the notes after the results.", "structure": {"cell": {"a": 4.679, "c": 9.084}, "sites": [["Mg", "2a", 0, 0, 0], ["Ru", "2a", 0, 0, 0.331], ["Ta", "2a", 0, 0, 0.6683], ["O", "4c", 0.1886, 0.1886, 0.4959], ["O", "4c", 0.199, 0.199, 0.1752], ["O", "4c", 0.2049, 0.2049, 0.8234]], "relaxed_in": "r²SCAN", "starting_structure": "a calculated one from the Alexandria database"}, "values": {"filled_shells": {"Ru 4d": {"electrons_per_atom": 5.5, "centre_eV": -4.25, "lower_mark_eV": -6.5, "upper_mark_eV": -0.4}, "Ta 5d": {"electrons_per_atom": 2.3, "centre_eV": -4.33, "lower_mark_eV": -6.4, "upper_mark_eV": -1.9}, "O 2p": {"electrons_per_atom": 5.0, "centre_eV": -3.1, "lower_mark_eV": -5.9, "upper_mark_eV": -1.0}}, "shares_within_0.3_eV_of_the_valence_band_top_percent": {"O 2p": 63, "Ru 4d": 32, "Ta 5d": 3, "the rest": 2}, "shares_within_0.3_eV_of_the_conduction_band_bottom_percent": {"Ru 4d": 64, "O 2p": 28, "Ta 5d": 5, "the rest": 3}, "shares_of_the_highest_filled_state_percent": {"O 2p": 66, "Ru 4d": 31, "Ta 5d": 1, "the rest": 2}, "shares_of_the_lowest_empty_state_percent": {"Ru 4d": 73, "O 2p": 20, "Ta 5d": 2, "the rest": 5}}, "ground_state": {"method": "r²SCAN", "program": "our DFT code", "energy_above_hull_meV_per_atom": 35, "magnetic_order": "antiferromagnetic"}, "notes_on_the_results": {"notes": ["The remaining notes are on the crystal's structure and ground state.", "Without a U, the gap in r²SCAN of a compound with moments on an open d shell can be several times too narrow."]}, "run_times": {"this_property": ["Our DFT code, r²SCAN single point with density of states (36 atoms, 4×4×4 k-mesh, 9×9×9 k-mesh for the density of states, spin-polarised): 85 s on 16 vCPUs (AMD EPYC)."]}}